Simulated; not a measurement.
{"formula": "Ba10Al3Ge7", "space_group": "P6_3/mcm", "property": "surface energy and work function", "of": {"face": "(1 0 -1 0)", "termination": "2 Ge, with 2 Ba at 0.50 Å beneath it as cut"}, "method": {"name": "r²SCAN on a slab", "program": "dft", "known_error": "In our r²SCAN tests on four faces of Fe and Ni, work functions were 0.25 to 1.0 eV too low, and Fe's mean surface energy matched measurement; other magnets' are untested."}, "notes": ["The slab was started in the crystal's magnetic order, and no other was tried at the face.", "The surface stress is rough: in our test on one face of a metal, it went from 0.8 to 1.9 N/m with the mesh and the thickness.", "The cut breaks 14.8 Ba–Ge (3.43 to 3.73 Å), 9.8 Ba–Ba (4.05 to 4.44 Å) and 2.5 Ba–Al (3.62 Å) bonds per nm², for the two new faces together.", "The slab is bare and stoichiometric. A learned potential (PET-OMat) chose its cut and starting positions, from which r²SCAN relaxed it. A reconstruction may have been missed, and no other thickness was tried."], "caution": "The crystal's structure or ground state is in some doubt; see the notes after the results.", "values": {"surface_energy_J_per_m2": 0.63, "work_function_eV": 2.99, "tensile_surface_stress_averaged_over_directions_N_per_m": 0.0, "outer_atoms_move_out_from_slab_middle_A": {"Ge": -0.29}}, "structure": {"cell": {"a": 9.805, "c": 16.578}, "sites": [["Ba", "4c", "1/3", "2/3", 0.25], ["Ba", "4d", "1/3", "2/3", 0], ["Ba", "12k", 0.259, 0, 0.1005], ["Al", "6g", 0.7309, 0, 0.25], ["Ge", "2a", 0, 0, 0.25], ["Ge", "12k", 0.3924, 0, 0.6182]], "relaxed_in": "r²SCAN", "starting_structure": "a measured one from the Crystallography Open Database", "slab": {"atoms": 80, "thickness_A": 17.0, "surface_cell": {"a": 9.8, "b": 16.58, "gamma": 90.0}}}, "ground_state": {"method": "r²SCAN", "program": "dft", "energy_above_hull_meV_per_atom": 0, "magnetic_order": "ferromagnetic", "kind_of_order_is_decided_in_this_method": false}, "notes_on_the_results": {"notes": ["The remaining notes are on the crystal's structure and ground state.", "The magnetic order is undecided, since a rougher run with opposed spins, which are slight within the atomic spheres, ended near or below parallel spins and wasn't followed up. DFT often gives a metal weak moments that the real one lacks, so this one's may not be real."]}, "run_times": {"this_property": ["The learned potential PET-OMat, first guess at the structure, which DFT may not use (40 atoms): 9 s on 4 vCPUs (AMD EPYC).", "The learned potential PET-OMat, screening and relaxations of candidate slabs, 4 runs: from 51 s (at most 96 atoms, 1 face) to 7.1 min (at most 135 atoms, 6 faces) on 16 vCPUs (AMD EPYC), summing to 12 min.", "r²SCAN relaxation in a fixed cell, 4 runs (spin-polarised, cell with vacuum): from 3.2 min (40 atoms, 16 k-points, 6 steps) to 23 min (80 atoms, 8 k-points, 8 steps) on 16 vCPUs (Intel Xeon), summing to 48 min.", "r²SCAN single point, 7 runs (spin-polarised): from 88 s (40 atoms, 36 k-points, cell with vacuum) to 7.9 min (40 atoms, 162 k-points) on 16 vCPUs, summing to 32 min.", "Together these used 25 vCPU-hours.", "These runs were for 4 cuts of its faces together."]}}